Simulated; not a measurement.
{"material": "amorphous Ta₇₅P₂₅", "nominal_atomic_percent": {"P": 25.0, "Ta": 75.0}, "how_its_cells_were_made": "The learned potential PET-MAD-S 1.6 cooled 6 melts of about 100 atoms (starting temperature 3100 to 3500 K) at 34 to 38 K/ps, with its pressure corrected to DFT's, to 45% of their starting temperature, and then to 300 K in a few ps. VASP, in r²SCAN at one k-point, without spin, then relaxed each glass's atoms and volume at 0 K. So fast a quench leaves more disorder than a real glass has, and the composition may really crystallise or unmix.", "cells": 6, "density": {"method": "The volume that VASP's r²SCAN gave after the learned potential's quench.", "known_error": "Against 31 measured amorphous metals it was 3% high on average, and its root-mean-square error in a change was 9%.", "g_per_cm3": 14.1}, "resistivity": {"method": "Calculated by the Kubo–Greenwood formula, in r²SCAN without spin, by our plane-wave PAW DFT code, at 500 eV on a shifted 3×3×3 mesh. The formula's delta function is broadened to a half-width of 0.1 eV at 1/e of its height. The cells' conductivities are averaged over the axes and then over the cells. The structure is VASP's relaxed one, with no thermal motion, so the temperature enters only by the Fermi function. Spin–orbit coupling, localisation beyond the cell, and a real sample's impurities, voids and surfaces are left out.", "known_error": "It narrowly missed our bar on 93 measured amorphous metals with under 40% of Mn, Fe and Co. It was about 10% low on average, and the root-mean-square error of the logarithm was 26% (32% among films), against 53% for one constant. By a split made afterwards, the 71 that are based on transition metals give 21% against 28%, with 83% of clearly different pairs in the right order, where our bar is 85%. All ten that measure over 300 µΩ cm came out at 0.4 to 0.7 of that. Only one of the 93 held nitrogen, and none was a boride or phosphide of an early transition metal.", "numerical_tests": "In tests on other cells, a 4×4×4 mesh moved seven resistivities by −2 to +7%. In PBEsol, 200 atoms moved three glasses' by about 1%, and raised a better conductor's by 19%. Our own sum on VASP's matrix elements agreed within 3% in three cells, in r²SCAN and PBEsol.", "cautions": ["Some of these results are doubtful; see the notes after them."], "at_300_k_microohm_cm": 190.0, "its_standard_error_over_the_cells": 2.0, "by_cell_microohm_cm": {"1": 186.0, "2": 194.0, "3": 187.0, "4": 196.0, "5": 193.0, "6": 182.0}, "at_other_broadenings_microohm_cm": {"0.05 eV": 206.0, "0.2 eV": 182.0, "0.4 eV": 173.0}, "notes_on_the_results": {"cautions": ["In cells 1, 2 and 4, the program found no broadening at which the conductivity is level at 300 K.", "Among the checked alloys that were calculated at 100 to 200 µΩ cm, one constant did as well as this method (22%), so a small difference from another such alloy may not be real."]}}, "thermal_conductivity": {"method": "The electrons' part is from the same Kubo–Greenwood sums, in r²SCAN without spin, by our plane-wave PAW DFT code. The vibrations' part is by the harmonic theory of Allen and Feldman, in r²SCAN without spin, by our plane-wave PAW DFT code. That relaxed the atoms of cells 1 and 2 again, and found the force constants by perturbation theory, at 500 eV and Γ with the levels smeared by 0.2 eV. They were interpolated to 4×4×4 wavevectors, and the theory's delta function was given a standard deviation of 0.46 to 0.47 meV. The structure is frozen at every temperature. Anharmonicity and the long free paths of sound waves are left out.", "known_error": "It failed our check on 17 totals from laboratories, with a root-mean-square error of the logarithm of 44%, against 42% for a guess from one resistivity for all. Without one paper's three Fe–Sn films, whose values are indirect, those are 27 and 39%. By a split made afterwards, the seven non-magnetic ones, all bulk glasses of Zr or Pd, give 9 and 15%, but are too few to judge by. The electrons' part has the resistivity's error. In five non-magnetic glasses the vibrations' part was 0.4 to 0.8 of what the measured total leaves after the Wiedemann–Franz law. Only room temperature was compared.", "total_at_300_k_w_per_m_k": 4.41, "electrons_part_at_300_k_w_per_m_k": 3.94, "their_lorenz_number_v2_per_k2": 2.49e-08, "vibrations_part_at_300_k_w_per_m_k": 0.47, "total_by_temperature_w_per_m_k": {"100 K": 1.68, "150 K": 2.38, "200 K": 3.05, "250 K": 3.73, "300 K": 4.41, "400 K": 5.79, "500 K": 7.18, "600 K": 8.59}}, "thermopower": {"method": "The same Kubo–Greenwood sums, in r²SCAN without spin, by our plane-wave PAW DFT code.", "known_error": "It isn't converged in the mesh or the broadening, and halving or doubling that flipped its sign in about a third of 270 alloys. In three papers' nine glasses, eight of them based on Ca or Ga, its sign was right, and its root-mean-square error was 4 µV/K, against 6 for guessing zero. It didn't follow their changes with composition.", "at_300_k_microvolt_per_k": -1.7, "its_standard_error_over_the_cells": 1.0, "at_other_broadenings_microvolt_per_k": {"0.05 eV": -0.3, "0.2 eV": -1.0}}, "density_of_states": {"method": "Our sums over the same levels, in r²SCAN without spin, by our plane-wave PAW DFT code, each broadened by exp(−x²/s²) with s = 0.15 eV, and counting both spins.", "known_error": "It wasn't checked against measurements. A measured Sommerfeld coefficient is larger than the bare one, by the electrons' coupling to vibrations and spins.", "at_the_fermi_level_per_ev_and_atom": 0.54, "bare_sommerfeld_coefficient_mj_per_k2_and_mole_of_atoms": 1.3, "by_depth_below_the_fermi_level_per_ev_and_atom": {"0.5 eV": 0.67, "1 eV": 0.82, "1.5 eV": 0.92, "2 eV": 0.94, "2.5 eV": 0.87, "3 eV": 0.72, "3.5 eV": 0.6, "4 eV": 0.35, "4.5 eV": 0.39, "5 eV": 0.52, "5.5 eV": 0.49, "6 eV": 0.42, "6.5 eV": 0.39, "7 eV": 0.38, "7.5 eV": 0.26, "8 eV": 0.0}}, "thermodynamics": {"method": "Our harmonic sums over the modes of cells 1 and 2, in r²SCAN without spin, by our plane-wave PAW DFT code, at constant volume and with no part for electrons or spins.", "known_error": "They weren't checked against measurements. They leave out anharmonicity, expansion, the glass transition and the configurational entropy.", "heat_capacity_j_per_g_k": {"100 K": 0.109, "150 K": 0.134, "200 K": 0.148, "250 K": 0.156, "300 K": 0.161, "400 K": 0.166, "500 K": 0.169, "600 K": 0.17}, "vibrational_entropy_at_300_k_j_per_k_and_mole_of_atoms": 34.3, "zero_point_energy_mev_per_atom": 33.1}, "run_times": ["r²SCAN ground state and Kubo–Greenwood sums in our DFT code, 6 runs (100 atoms): 261 to 321 s each on 16 vCPUs (AMD EPYC).", "r²SCAN relaxation, perturbation theory and Allen–Feldman sums in our DFT code, 2 runs (100 atoms): 674 to 709 s each on 16 vCPUs (AMD EPYC)."]}